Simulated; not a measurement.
{"material": "amorphous Si₃₈B₃₂Al₃₀ oxide", "family": "silicate glasses and oxynitrides", "design": {"base": "Si", "second": "Al", "second_percent": 30, "third": "B", "third_percent": 32, "fourth": null, "fourth_percent": 0, "nitrogen": 0}, "nominal_atomic_percent": {"Al": 11.15, "B": 11.9, "O": 62.83, "Si": 14.13}, "method": "One cell of this glass, which learned potentials quenched from the melt and DFT then relaxed. One cell's values scatter about the glass's. Springs kept the hot anions from pairing. So fast a quench leaves more disorder than a real glass has, and the composition may really crystallise or unmix. VASP then calculated the cells in r²SCAN+rVV10 at one k-point, without spin. A cell counts as relaxed if no force is over 0.15 eV/Å. A learned potential proposes how the ions follow a strain or a field, and directions in which it slides are pinned. That can leave one cell's modulus a fifth too high. The moduli are Voigt's averages, an upper bound. Neighbours are counted within 1.32 times the cation's usual distance to its three nearest anions, and their means are over the cations. The mean bond length averages each kind of bond's median. The formation energy is from the elements' crystals and molecules, whose runs had their own cutoff and k-meshes, with no correction. The electrons' responses are plain r²SCAN's. The spectrum is of independent electrons on a finer mesh, with the empty bands raised by HSE06's shift. Tauc's line is fitted where α is 30,000 to 200,000 per cm, and no gap is given where it ends well below the cells' lowest transitions. The index is at 633 nm, from ε∞ in a finite field, with that spectrum's dispersion.", "check_against_measurements": {"summary": "Against measurements on dense films and bulk glasses of oxides and oxynitrides, this method's mean error, and its root-mean-square error in a change, were: density 1% low and 5% (45 cases); Young's modulus 18% low and 21% (29 cases); index 1% high and 3% (34 cases); dielectric constant κ 3% low and 37% (76 cases); Tauc gap 13% low and 23% (31 cases, and 1 with no value). Over amorphous materials of all sorts, they were 1% high and 2% for 50 bond lengths, and 1% high and 13% for 53 coordination numbers. No formation energy or thermal conductivity was compared.", "properties": {"density": {"bar": "met", "least_change_taken_as_resolved": "12%"}, "Young's modulus": {"bar": "missed, with an error in a change of 21% (23% among films), against a bar of 11% and 64% for predicting no change", "least_change_taken_as_resolved": "26%"}, "refractive index": {"bar": "missed, with an error in a change of 4.1% among films, against a bar of 3.5% and 19% for predicting no change", "least_change_taken_as_resolved": "7%"}, "dielectric constant κ": {"bar": "missed, with an error in a change of 37% (45% among films), against a bar of 15% and 90% for predicting no change", "least_change_taken_as_resolved": "57%"}, "Tauc gap": {"bar": "missed, with an error in a change of 23%, against a bar of 9% and 39% for predicting no change", "least_change_taken_as_resolved": "26%"}, "mean bond length": {"bar": "missed, with an error in a change of 2.7% among films, against a bar of 2% and 22% for predicting no change", "least_change_taken_as_resolved": "4%"}, "mean coordination number": {"bar": "missed, with an error in a change of 13% (15% among films), against a bar of 10% and 69% for predicting no change", "least_change_taken_as_resolved": "17%"}}}, "atoms_in_the_cell": {"Al": 11, "B": 11, "O": 61, "Si": 14}, "density_g_per_cm3": 2.436, "youngs_modulus_gpa": 74.465, "mean_coordination": 3.75, "mean_bond_length_angstrom": 1.617, "formation_energy_ev_per_atom": -2.87, "static_dielectric_constant": 5.187, "refractive_index": 1.542, "tauc_gap_ev": 6.463, "bulk_modulus_gpa": 47.926, "shear_modulus_gpa": 30.001, "electronic_dielectric_constant": 2.35, "hse06_gap_between_levels_at_gamma_ev": 5.398, "failures": [], "structure_from_the_learned_potential": {"cubic_cell_side_angstrom": 10.665, "positions_angstrom": {"Al": [[9.114, 1.718, 3.355], [10.18, 5.46, 7.181], [8.257, 3.353, 8.032], [6.407, 1.535, 3.775], [2.355, 0.172, 2.048], [3.921, 8.916, 8.367], [7.862, 4.059, 5.188], [8.352, 3.942, 2.12], [1.586, 1.869, 4.099], [7.573, 6.482, 8.766], [5.786, 8.17, 9.861]], "B": [[9.932, 1.954, 0.508], [5.884, 6.041, 5.239], [4.728, 9.676, 4.536], [5.028, 6.647, 7.562], [6.29, 2.417, 9.696], [2.226, 4.749, 7.573], [2.948, 4.212, 5.256], [10.616, 2.3, 8.898], [4.487, 3.509, 3.635], [0.288, 8.277, 6.362], [4.254, 9.538, 0.419]], "O": [[7.208, 7.158, 10.516], [6.881, 5.367, 4.619], [5.839, 10.524, 4.774], [7.252, 4.91, 1.254], [1.816, 0.638, 6.278], [2.769, 5.0, 6.33], [9.617, 6.992, 4.372], [7.568, 2.767, 9.505], [10.266, 0.629, 0.468], [10.112, 9.29, 6.752], [3.094, 6.933, 2.783], [6.312, 0.97, 2.177], [7.966, 10.308, 0.661], [1.438, 9.483, 1.658], [10.323, 2.797, 10.213], [8.011, 0.669, 4.252], [5.667, 9.466, 0.626], [2.278, 3.062, 5.056], [9.602, 4.791, 2.897], [7.723, 8.717, 4.431], [2.212, 0.153, 3.886], [8.229, 7.886, 8.042], [9.616, 4.737, 5.529], [4.625, 9.036, 3.33], [3.912, 8.478, 10.268], [5.705, 5.938, 6.588], [5.294, 3.256, 9.285], [3.795, 9.637, 5.512], [5.181, 2.582, 4.313], [8.648, 5.19, 8.177], [10.053, 8.689, 0.21], [7.468, 3.131, 6.529], [0.948, 1.377, 8.778], [2.063, 4.664, 1.698], [7.813, 3.005, 3.623], [9.844, 9.0, 2.787], [5.774, 6.598, 8.76], [1.14, 5.596, 3.978], [9.063, 10.239, 8.951], [0.683, 6.954, 1.769], [2.096, 1.99, 2.252], [4.312, 3.401, 2.264], [5.963, 1.221, 10.288], [10.582, 1.784, 4.075], [9.155, 2.373, 1.617], [3.048, 2.861, 10.641], [3.362, 1.87, 8.153], [5.144, 6.964, 4.553], [0.126, 7.016, 6.75], [7.721, 10.159, 6.684], [5.606, 9.291, 8.559], [5.494, 6.893, 1.852], [3.922, 7.392, 7.496], [2.584, 9.977, 8.278], [3.653, 10.594, 0.952], [1.334, 8.695, 5.517], [3.904, 4.561, 4.305], [8.026, 7.223, 2.304], [0.92, 4.734, 7.854], [3.137, 4.485, 8.577], [9.846, 2.673, 7.892]], "Si": [[6.483, 0.251, 0.781], [10.203, 5.508, 4.179], [9.341, 10.096, 10.522], [7.414, 10.106, 5.14], [4.595, 7.386, 3.117], [8.759, 9.329, 7.646], [3.696, 3.103, 9.16], [2.884, 3.28, 1.505], [6.99, 6.486, 1.346], [8.786, 7.993, 3.464], [2.163, 0.803, 7.895], [2.212, 10.022, 5.351], [0.222, 8.504, 1.604], [1.785, 6.028, 2.536]]}}, "structure_relaxed_by_dft": {"cubic_cell_side_angstrom": 10.675, "positions_angstrom": {"Al": [[9.127, 1.71, 3.371], [10.189, 5.466, 7.191], [8.259, 3.367, 8.04], [6.422, 1.535, 3.78], [2.364, 0.178, 2.059], [3.903, 8.915, 8.393], [7.871, 4.059, 5.194], [8.367, 3.942, 2.128], [1.594, 1.863, 4.119], [7.591, 6.5, 8.782], [5.785, 8.174, 9.873]], "B": [[9.947, 1.959, 0.514], [5.889, 6.044, 5.231], [4.73, 9.679, 4.525], [5.033, 6.655, 7.562], [6.298, 2.407, 9.711], [2.229, 4.766, 7.589], [2.961, 4.225, 5.262], [10.619, 2.311, 8.901], [4.498, 3.519, 3.635], [0.285, 8.279, 6.354], [4.248, 9.548, 0.422]], "O": [[7.212, 7.16, 10.527], [6.884, 5.357, 4.618], [5.842, 10.528, 4.766], [7.268, 4.91, 1.257], [1.83, 0.64, 6.279], [2.772, 5.005, 6.343], [9.624, 7.007, 4.369], [7.575, 2.764, 9.509], [10.279, 0.631, 0.47], [10.11, 9.294, 6.734], [3.096, 6.929, 2.777], [6.357, 0.945, 2.187], [7.978, 10.284, 0.633], [1.449, 9.491, 1.689], [10.33, 2.803, 10.221], [8.017, 0.681, 4.284], [5.668, 9.466, 0.632], [2.292, 3.074, 5.043], [9.614, 4.795, 2.907], [7.732, 8.733, 4.436], [2.239, 0.158, 3.891], [8.243, 7.909, 8.071], [9.614, 4.752, 5.541], [4.624, 9.041, 3.318], [3.907, 8.481, 10.283], [5.704, 5.943, 6.584], [5.292, 3.249, 9.319], [3.803, 9.635, 5.508], [5.192, 2.581, 4.302], [8.65, 5.203, 8.183], [10.088, 8.699, 0.2], [7.466, 3.14, 6.539], [0.935, 1.378, 8.771], [2.042, 4.661, 1.712], [7.83, 3.005, 3.631], [9.839, 9.018, 2.774], [5.792, 6.615, 8.759], [1.141, 5.608, 3.994], [9.1, 10.263, 8.949], [0.678, 6.964, 1.781], [2.098, 1.99, 2.262], [4.306, 3.416, 2.262], [5.979, 1.209, 10.309], [10.603, 1.747, 4.078], [9.172, 2.375, 1.628], [3.035, 2.869, 10.653], [3.352, 1.889, 8.157], [5.161, 6.98, 4.545], [0.124, 7.018, 6.747], [7.71, 10.159, 6.7], [5.589, 9.303, 8.576], [5.493, 6.891, 1.845], [3.919, 7.394, 7.512], [2.585, 9.995, 8.286], [3.649, 10.609, 0.949], [1.333, 8.709, 5.512], [3.929, 4.575, 4.318], [8.021, 7.233, 2.307], [0.922, 4.752, 7.871], [3.148, 4.498, 8.593], [9.851, 2.698, 7.892]], "Si": [[6.503, 0.23, 0.784], [10.211, 5.52, 4.189], [9.368, 10.104, 10.522], [7.412, 10.118, 5.151], [4.593, 7.391, 3.112], [8.77, 9.349, 7.652], [3.694, 3.11, 9.177], [2.872, 3.28, 1.511], [6.993, 6.488, 1.347], [8.787, 8.007, 3.462], [2.163, 0.812, 7.9], [2.224, 10.029, 5.353], [0.228, 8.517, 1.608], [1.779, 6.032, 2.545]]}}, "run_times": ["melt and quench on the learned potential PET-MAD-S 1.6 (with VASP's single points, to correct its pressure), 4 runs (97 to 102 atoms): 2,565 to 8,352 s each on 4 vCPUs (AMD EPYC, Intel Xeon).", "r²SCAN+rVV10 relaxation in VASP, 6 runs (97 to 102 atoms): 242 to 401 s each on 16 vCPUs (AMD EPYC).", "r²SCAN response to a field in VASP, 4 runs (97 to 102 atoms): 1,036 to 1,810 s each on 16 vCPUs (AMD EPYC).", "r²SCAN+rVV10 force constants in VASP, 4 runs (97 to 102 atoms): 503 to 713 s each on 16 vCPUs (AMD EPYC).", "r²SCAN+rVV10 elastic constants in VASP, 6 runs (97 to 102 atoms): 629 to 1,206 s each on 16 vCPUs (AMD EPYC, Intel Xeon).", "HSE06 levels in VASP, 4 runs (97 to 102 atoms): 135 to 158 s each on 16 vCPUs (AMD EPYC, Intel Xeon).", "r²SCAN optical spectrum in VASP, 4 runs (97 to 102 atoms): 334 to 415 s each on 16 vCPUs (AMD EPYC, Intel Xeon).", "melt and quench on the learned potential PET-MAD-S 1.6, 2 runs (97 to 102 atoms): 2,773 to 7,782 s each on 4 vCPUs (AMD EPYC, Intel Xeon).", "r²SCAN response to a field in VASP (again, by damped steps, as the Born charges had missed their sum rule) (102 atoms): 1,455 s on 16 vCPUs (Intel Xeon)."]}